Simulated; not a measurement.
{"formula": "Co2TeSeBr2", "space_group": "Pmm2", "property": "relaxed structure and formation energy", "method": {"name": "r²SCAN+rVV10", "program": "dft", "known_error": "On layered crystals in our tests, it missed measured formation enthalpies by 0.08 eV per atom and volumes by 1.9% on average. Its competing phases and elements may have used any of our builds. Put on one zero, their energies agreed within 0.13 meV per atom in nine of ten, but about one magnetic run in fifty ended in another state."}, "notes": ["A learned potential took the relaxation's first steps, and DFT finished it. No distortion of lower symmetry was looked for, except any that an order of spins or orbitals brings, so the crystal may be unstable against one.", "The values with spin–orbit coupling rest on a further run, with no atom moved and the spins started along c. All the others leave it out.", "The hull is built from a list of measured and predicted phases of these elements, in the same method. Most of those were relaxed by a learned potential and then loosely by DFT, which in a few left the potential's cell as it was.", "In our tests the cohesive energies of 22 transition metals missed by 0.4 eV per atom on average, and a compound carries its elements' errors in proportion.", "The states at the Fermi level are averaged over about 0.1 eV.", "A label such as Co1 counts that element's sites, in the structure's order.", "Our list of phases has no other structure of this formula, so none was compared.", "Without a U, r²SCAN+rVV10 can turn an insulating oxide or halide with moments into a metal.", "r²SCAN+rVV10 can give a metal moments that are too large, or that the real one lacks, and can choose the wrong order."], "structure": {"cell": {"a": 3.538, "b": 4.961, "c": 7.537}, "sites": [["Co", "1a", 0, 0, 0], ["Co", "1d", 0.5, 0.5, 0.2893], ["Te", "1b", 0, 0.5, 0.0629], ["Se", "1c", 0.5, 0, 0.2129], ["Br", "1b", 0, 0.5, 0.5076], ["Br", "1c", 0.5, 0, 0.7836]], "relaxed_in": "r²SCAN+rVV10", "before_relaxation": {"source": "a calculated one, made by putting other elements into a structure from the Materials Project or the Crystallography Open Database and relaxing it with the learned potential PET-OMat", "space_group": "Pmm2", "cell": {"a": 3.573, "b": 4.945, "c": 8.533}, "sites": [["Co", "1a", 0, 0, 0], ["Co", "1d", 0.5, 0.5, 0.2634], ["Te", "1b", 0, 0.5, 0.064], ["Se", "1c", 0.5, 0, 0.1869], ["Br", "1b", 0, 0.5, 0.458], ["Br", "1c", 0.5, 0, 0.8055]]}}, "values": {"formation_energy_eV_per_atom": -0.313, "energy_above_hull_meV_per_atom": 139, "cohesive_energy_eV_per_atom": 3.34, "band_gap_eV": 0.0, "states_at_fermi_level_per_eV_per_atom": 0.16, "unenhanced_sommerfeld_coefficient_mJ_per_K2_per_mol_of_atoms": 0.38, "density_g_per_cm3": 6.08, "volume_Å3_per_atom": 22.05, "magnetic_order": "antiferromagnetic", "kind_of_order_is_decided_in_this_method": true, "net_moment_μB_per_formula_unit": 0.0, "formation_energy_with_spin_orbit_eV_per_atom": -0.311, "band_gap_with_spin_orbit_eV": 0.0, "states_at_fermi_level_with_spin_orbit_per_eV_per_atom": 0.16, "dimensions_of_bonding": 2, "is_polar": true, "nearest_neighbours_Å": {"Co–Se": 2.39, "Co–Br": 2.41, "Co–Te": 2.46}, "neighbours": {"Co1": "2 Se at 2.39 Å, 2 Br at 2.41 Å and 2 Te at 2.53 Å [CoSe₂Br₂Te₂ octahedron, angles 83 to 97°]", "Co2": "2 Br at 2.42 Å, 2 Te at 2.46 Å and 2 Se at 2.55 Å [CoBr₂Te₂Se₂ octahedron, angles 81 to 99°]", "Te": "4 Co (2 at 2.46 and 2 at 2.53 Å)", "Se": "4 Co (2 at 2.39 and 2 at 2.55 Å)", "Br1": "2 Co at 2.42 Å (94° apart)", "Br2": "2 Co at 2.41 Å (95° apart)"}, "shortest_distances_of_other_pairs_Å": {"Co–Co": 3.54}, "lowest_mixture_of_other_formulas": [{"formula": "CoBr2", "space_group": "P-3m1", "share_of_atoms": 0.5, "formation_energy_eV_per_atom": -0.627, "structure_is_from": "the Materials Project"}, {"formula": "CoSe2", "space_group": "Pnnm", "share_of_atoms": 0.25, "formation_energy_eV_per_atom": -0.363, "structure_is_from": "the Materials Project"}, {"formula": "CoTe2", "space_group": "Pnnm", "share_of_atoms": 0.25, "formation_energy_eV_per_atom": -0.192, "structure_is_from": "the Materials Project"}], "energy_above_that_mixture_meV_per_atom": 139}, "notes_on_the_results": {"notes": ["Through its 2 Te, 2 Se and 2 Br, each Co shares edges with 6 Co, and corners with 2 Co (Co–Te/Se–Co 154 to 158°).", "The strongest bonds, judged by their lengths, form layers, and the shortest contact between those is Br–Br at 3.69 Å.", "The formation energy is relative to ferromagnetic fcc Co (lower in r²SCAN+rVV10 than its usual form), trigonal Te, trigonal Se and solid Br₂.", "It has no gap, as the valence and conduction bands overlap, by at least 0.21 eV.", "With spin–orbit coupling it has no gap, as the valence and conduction bands overlap by at least 0.18 eV. Without it there is none, as they overlap by at least 0.21 eV. The two overlaps come from different k-points, so a change in them needn't all be the coupling's."]}, "run_times": {"relaxation_and_ground_state": ["r²SCAN+rVV10 single point, 11 runs (6 atoms): from 12 s (336 k-points, light settings) to 38 s (288 k-points, spin-polarised, light settings) on 4 vCPUs, summing to 4.5 min.", "r²SCAN+rVV10 single point, 16 runs (spin-polarised): from 8 s (6 atoms, 512 k-points, light settings) to 88 s (24 atoms, 128 k-points, light settings) on 16 vCPUs (AMD EPYC), summing to 6.7 min.", "r²SCAN+rVV10 relaxation, 3 runs (6 atoms, spin-polarised): from 59 s (288 k-points, 8 steps) to 1.8 min (660 k-points, 3 steps) on 4 vCPUs, summing to 4.1 min.", "r²SCAN+rVV10 relaxation, 9 runs (spin-polarised): from 20 s (6 atoms, 720 k-points, 4 steps) to 94 s (24 atoms, 180 k-points, 4 steps) on 16 vCPUs, summing to 6.8 min.", "r²SCAN+rVV10 single point, 2 runs (spin-polarised, light settings): 1.8 min (12 atoms, 168 k-points) and 11 min (24 atoms, 105 k-points) on 16 vCPUs (AMD EPYC).", "r²SCAN+rVV10 single point with band energies, 3 runs (12 atoms, 350 k-points, spin-polarised): from 31 s (bands at 35 k-points) to 46 s (bands at 176 k-points) on 16 vCPUs (AMD EPYC), summing to 1.8 min.", "r²SCAN+rVV10 single point with density of states (12 atoms, 64 k-points, 512-point k-mesh for the density of states, spin-polarised): 20 s on 16 vCPUs (AMD EPYC).", "r²SCAN+rVV10+SOC single point with density of states (12 atoms, 64 k-points, 512-point k-mesh for the density of states): 44 s on 16 vCPUs (AMD EPYC).", "r²SCAN+rVV10+SOC single point with band energies (12 atoms, 64 k-points, bands at 14 k-points): 23 s on 16 vCPUs (AMD EPYC).", "Together these used 8.4 vCPU-hours."]}}